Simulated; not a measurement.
{"formula": "ScHf", "space_group": "P-6m2", "property": "magnetic ground state among collinear orders", "method": {"name": "r²SCAN", "program": "dft", "known_error": "On metals with no moment on V to Ni or in an f shell in our tests, it told rightly whether a magnet has a net moment or is an antiferromagnet in 4 of 7, gave moments to 7 of 18 that have no magnetic order, and made weak magnets' moments several times too large. Its competing phases and elements may have used any of our builds. Put on one zero, their energies agreed within 0.13 meV per atom in nine of ten, but about one magnetic run in fifty ended in another state."}, "notes": ["The moments are spins alone, and a site's is that within a sphere whose radius is about 0.4 of its atom's shortest bond.", "The values with spin–orbit coupling rest on a further run, with no atom moved and the spins started along c. All the others leave it out."], "caution": "Some of these results are doubtful; see the notes after them.", "structure": {"cell": {"a": 3.24, "c": 5.101}, "sites": [["Sc", "1a", 0, 0, 0], ["Hf", "1d", "1/3", "2/3", 0.5]], "relaxed_in": "r²SCAN", "starting_structure": "a calculated one from the Materials Project"}, "values": {"magnetic_order": "ferromagnetic", "kind_of_order_is_decided_in_this_method": false, "net_moment_μB_per_formula_unit": 0.22, "magnetisation_T": 0.054, "site_moments_μB": {"Sc": 0.11}, "spin_polarisation_at_fermi_level_percent": -1, "with_spin_orbit": {"net_spin_moment_μB_per_formula_unit": 0.13}, "without_it_on_the_same_k_points": {"net_spin_moment_μB_per_formula_unit": 0.2}, "list_of_orders": [{"order": "parallel spins", "energy_meV_per_magnetic_atom": 0}, {"order": "no moments", "energy_meV_per_magnetic_atom": 1.8}]}, "ground_state": {"method": "r²SCAN", "program": "dft", "energy_above_hull_meV_per_atom": 39}, "notes_on_the_results": {"notes": ["By their coarse meshes of k-points, the list's energies can be several meV off.", "The polarisation is averaged over about 0.1 eV, and is negative since it favours the minority spin.", "The magnetic order is undecided, since the lowest states are too close to rank with confidence. The values are for one of them. DFT often gives a metal weak moments that the real one lacks, so this one's may not be real.", "This is the lowest state found from seven collinear starts. The list's distances and energies, per Sc, are from rougher runs with fewer k-points, on the structure relaxed from parallel spins. With the two compared states relaxed and with the full k-points, the best other state lies 2.1 meV per Sc higher."]}}